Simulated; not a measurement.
{"formula": "Sb8Te9", "space_group": "R-3m", "property": "Seebeck coefficient against doping and temperature", "of": {"carriers": "holes"}, "method": {"name": "Boltzmann equation at a constant relaxation time, on r²SCAN's bands with spin–orbit coupling and without rVV10", "program": "The DFT code and BoltzTraP2 26.3.1", "known_error": "In our tests on six undoped semimetals at 300 K, it had the wrong sign in four, and missed the measured coefficients by 9 to 177 μV/K. In later tests with the DFT code on ScAs and WSi₂, whose bands overlap by over 1 eV, it had the right signs, and missed their small coefficients by up to 7 μV/K. In our tests on 18 doped crystals with gaps under 1 eV in r²SCAN, it missed 76 measured coefficients by 24 μV/K in the median, and nine in ten by under 100. Our checks add no k-points between the lines that a note describes, so a value can occasionally be off by several times what they show, above all where many bands cross near an edge, as in a supercell."}, "notes": ["Each mass is that of one parabolic band with as many holes and the same conductivity or Seebeck coefficient. Those are of the holes alone, and count the undoped crystal's own among them.", "The values without an axis are for grains of all orientations side by side.", "While one sign of carrier conducts, the coefficient depends on how the relaxation time changes with energy, and not on its length. The second set of values has scattering in proportion to the density of states, which in doped crystals missed measurements by more, nearly always falling short, and sometimes had the wrong sign. Among undoped semimetals it had the measured sign in CoSi, NbP, NbAs, TaAs and ScAs, but on r²SCAN's bands not in Fe₂VAl.", "Doping only moves the Fermi level in the static crystal's bands, which is crude at 10²¹ per cm³. Phonon drag and polarons are left out, and whether the crystal can be so doped or so heated isn't calculated."], "caution": "Some of these results are doubtful; see the notes after them.", "structure": {"cell": {"a": 4.293, "c": 103.94}, "sites": [["Sb", "6c", 0, 0, 0.1179], ["Sb", "6c", 0, 0, 0.174], ["Sb", "6c", 0, 0, 0.3523], ["Sb", "6c", 0, 0, 0.4133], ["Te", "3a", 0, 0, 0], ["Te", "6c", 0, 0, 0.0637], ["Te", "6c", 0, 0, 0.2343], ["Te", "6c", 0, 0, 0.2981], ["Te", "6c", 0, 0, 0.4676]], "relaxed_in": "r²SCAN+rVV10", "starting_structure": "a measured one from the Crystallography Open Database"}, "values": {"net_doping_per_cm3": [1e+18, 1e+19, 1e+20, 1e+21], "seebeck_coefficient_microvolt_per_K": {"300 K": [65, 78, 55, 39], "600 K": [23, 34, 77, 58], "900 K": [-7, 1, 60, null]}, "seebeck_coefficient_with_scattering_by_density_of_states_microvolt_per_K": {"300 K": [1, 3, 2, -14], "600 K": [-26, -23, 5, -20], "900 K": [-17, -16, -4, -16]}, "seebeck_coefficient_by_axis_microvolt_per_K": {"a": {"300 K": [56, 73, 60, 31], "600 K": [16, 29, 77, 50], "900 K": [-7, 1, 57, 72]}, "c": {"300 K": [133, 116, 21, 76], "600 K": [null, 94, 82, null], "900 K": [null, null, null, null]}}, "conductivity_over_relaxation_time_1e18_per_ohm_m_s": {"300 K": [3.5, 4.0, 8.5, 30], "600 K": [5.4, 5.5, 7.9, 30], "900 K": [7.7, 7.7, 8.9, 30]}, "conductivity_over_relaxation_time_by_axis_1e18_per_ohm_m_s": {"a": {"300 K": [4.7, 5.3, 11, 38], "600 K": [7.4, 7.5, 11, 38], "900 K": [10, 11, 12, 37]}, "c": {"300 K": [1.2, 1.5, 3.0, 15], "600 K": [1.4, 1.5, 2.5, null], "900 K": [null, null, 2.7, null]}}, "undoped_seebeck_coefficient_microvolt_per_K": {"300 K": 63, "600 K": 21, "900 K": -8}, "undoped_seebeck_coefficient_with_scattering_by_density_of_states_microvolt_per_K": {"300 K": 0, "600 K": -26, "900 K": -17}, "undoped_seebeck_coefficient_by_axis_microvolt_per_K": {"a": {"300 K": 54, "600 K": 15, "900 K": -8}, "c": {"300 K": 134, "600 K": null, "900 K": null}}, "undoped_conductivity_over_relaxation_time_1e18_per_ohm_m_s": {"300 K": 3.5, "600 K": 5.4, "900 K": 7.7}, "undoped_conductivity_over_relaxation_time_by_axis_1e18_per_ohm_m_s": {"a": {"300 K": 4.6, "600 K": 7.4, "900 K": 10}, "c": {"300 K": 1.2, "600 K": 1.4, "900 K": null}}, "undoped_carriers_of_each_sign_per_cm3": {"300 K": 1.3e+19, "600 K": 3.2e+19, "900 K": 6.2e+19}, "fermi_level_below_the_valence_band_top_eV": {"300 K": [0.02, 0.03, 0.1, 0.43], "600 K": [0.0, 0.0, 0.08, 0.41], "900 K": [-0.01, -0.01, 0.06, 0.38]}, "conductivity_mass_in_electron_masses": {"300 K": [0.18, 0.19, 0.35, 0.93], "600 K": [0.34, 0.34, 0.44, 0.94], "900 K": [0.48, 0.48, 0.54, 0.96]}, "seebeck_mass_in_electron_masses": {"300 K": [0.46, 0.47, 0.46, 1.3], "600 K": [0.51, 0.51, 0.5, 0.98], "900 K": [0.54, 0.54, 0.54, null]}, "highest_power_factor_over_relaxation_time_1e10_W_per_m_K2_s": {"300 K": 4.6, "600 K": null, "900 K": null}, "doping_at_that_power_factor_per_cm3": {"300 K": 1e+21, "600 K": null, "900 K": null}, "seebeck_coefficient_at_that_power_factor_microvolt_per_K": {"300 K": 39, "600 K": null, "900 K": null}, "overlap_of_these_bands_eV": 0.09}, "ground_state": {"method": "r²SCAN+rVV10", "program": "dft", "energy_above_hull_meV_per_atom": null, "magnetic_order": "none"}, "notes_on_the_results": {"notes": ["The undoped crystal's own electrons and holes change the coefficient by 10 μV/K or more up to 10¹⁹ per cm³ at 300 K, up to 10²⁰ at 600 K and up to 10²⁰ at 900 K, and the second set's often at heavier doping and lower temperature too. Those values, of which some even have their sign reversed, hang on the overlap, and on giving electrons and holes the same relaxation time. r²SCAN can close a real gap. HSE06 gives these bands no gap.", "The bands have an overlap of 0.09 eV, against a gap or overlap of under 0.05 eV without spin–orbit coupling. A narrow gap or an overlap can change much with the method, and these results with it.", "The sums count the calculated bands' states within 1.2 eV of the band edges, with BoltzTraP2's limit on the Fermi function's argument (fd._FD_XMAX) set to 60. For the second set, our script finds the mean squared velocity at each energy in bins of 0.005 meV, on up to eight randomly shifted k-meshes.", "BoltzTraP2 interpolated the bands from 1,184 k-points that symmetry leaves distinct, and misses further points near the edges by about 2 meV. The crystal's lattice planes lie up to 34.6 Å apart, so each k-point near a band edge was put on a line of 16 across the zone, at right angles to those planes. As a check, the sums were repeated with lines of half as many, and with a Fourier series that is smoother from one line to the next, and on a coarser mesh of the interpolated bands, each time with other random shifts. That changes the given tables of Seebeck coefficients and conductivities by 5% or less, with a coefficient's size taken as at least 86 μV/K and at most 500. Any that it changes by over 5%, or doesn't give, is null, as is an axis's coefficient wherever its conductivity is. So is any mass or power factor that rests on one, or itself changes by over 10%, or whose best doping isn't settled.", "If the real crystal has a gap, even HSE06 may leave it too narrow or closed, since the structure was relaxed without one, which can move the bonds that set it.", "The undoped values hang on the overlap, and the coefficient above all on the assumption that electrons and holes have the same relaxation time. At 600 K the two sets disagree even in its sign, so the bands alone don't settle it.", "The highest power factor is sought among the dopings of 10¹⁷ to 10²¹ per cm³ that give the coefficient the carriers' own sign, and leave the Fermi level within 0.5 eV of the overlap. At 300 K it is still rising at one of those limits. At 300 K its coefficient is under 100 μV/K in size, so the carriers' own conduction of heat would leave a poor thermoelectric.", "The remaining notes are on the crystal's structure and ground state.", "The ground state's bands, in r²SCAN+rVV10, touch or overlap only slightly, and that functional can close a real gap.", "Spin–orbit coupling takes the ground state's density of states at the Fermi level from 0.01 to 0.03 per eV per atom."]}, "run_times": {"this_property": ["r²SCAN single point, 2 runs (17 atoms): 14 s (49 k-points) and 14 s (100 k-points) on 4 vCPUs (AMD EPYC).", "r²SCAN single point with band energies, 3 runs (17 atoms, 49 k-points): from 7 s (bands at 19 k-points) to 32 s (bands at 152 k-points) on 16 vCPUs (AMD EPYC), summing to 53 s.", "r²SCAN single point with band energies (17 atoms, 49 k-points, bands at 4 k-points): 9 s on 4 vCPUs (AMD EPYC).", "r²SCAN+SOC single point with band energies, 11 runs (17 atoms, 49 k-points): from 29 s (bands at 14 k-points) to 13 min (bands at 132 k-points) on 16 vCPUs, summing to 46 min.", "BoltzTraP2, band interpolation and Boltzmann transport, 4 runs (17 atoms, 20 bands): from 22 s (596 irreducible k-points) to 2.8 min (1,184 irreducible k-points) on 4 vCPUs (Intel Xeon), summing to 8.2 min.", "Together these used 13 vCPU-hours."]}}